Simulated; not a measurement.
{"material": "amorphous SiO₂/largely crystalline HfO₂ with an oxide layer of 75% Pa and 25% V", "family": "dipole layers between amorphous silica and largely crystalline hafnia", "design": {"dopant": "V", "codopant": "Pa", "share": 75}, "added_cations_1e14_per_cm2": {"Pa": 5.44, "V": 1.81}, "method": "Learned potentials made this structure. NEP89 quenched the two films, and PET-MAD relaxed them, and then, with every mass set to 25 u, melted the middle of the stack at 5000 K, held it at 3200 K for 4.5 ps, cooled it to 1400 K in 9 ps and then to 100 K, and relaxed it. r²SCAN at 500 eV (PAW, Γ point, dipole correction) then relaxed it for up to 12 steps, towards 0.12 eV/Å. Atoms tagged 0 stayed where the potentials put them, and those tagged 2 moved as one body. The undoped stacks' and crystalline oxides' values were calculated beforehand in the DFT code, with the same PAW files. A threshold shift is the vacuum step of a blank, which is the same stack with a layer of HfO₂, less this stack's.", "check_against_measurements": "This method missed its check: for six elements, differences between mean shifts were 0.32 V off, where 0.25 was allowed and predicting no change gives 0.44. That supports a large change's direction, and not its size. The other quantities are unchecked. No measured shift was compared for Pa. No measured shift was compared for V.", "limits": "There is no silicon channel, gate metal or fixed charge, and the layer was put at the interface by hand. The potentials have no explicit long-range electrostatics. PET-MAD's energies favour large dipoles more than r²SCAN's do, so it probably exaggerates differences between layers. The slab's free faces can set its gap. The melt's height is fixed by an assumed volume for each oxide, which the added thickness mostly repeats.", "note": "This is one small glass. Its step scatters from glass to glass by 0.6 to 1.2 V, depending on the layer, so only the mean of many is a prediction. A state's shares are as the DFT code divides it among the atoms, and another division would give other shares.", "zero_of_the_shifts": "The blank only adds HfO₂ to HfO₂, which should shift nothing, yet its vacuum step lies 0.26 ± 0.05 V from that of the stack with no layer, for an unknown cause. So the zero of these shifts is unsure by about that much, and those from the blank were mostly more negative than the measured ones.", "threshold_shift_of_all_cells_V": {"mean": -0.267, "standard_error": 0.06, "cells": 127, "mean_from_the_stack_with_no_layer": -0.001}, "r2SCAN": {"vacuum_step_hafnia_less_silica_eV": -1.691, "slab_gap_eV": 2.38, "highest_filled_state_shares": {"O": 0.94, "Si": 0.0, "Hf": 0.04, "Pa": 0.02, "V": 0.0}, "lowest_empty_state_shares": {"O": 0.23, "Si": 0.0, "Hf": 0.03, "Pa": 0.03, "V": 0.71}, "threshold_shift_V": 0.016, "largest_force_left_eV_per_angstrom": 0.77, "dopants": {"Pa": {"effective_coordination_number": 5.31, "oxygen_bond_angstrom": 2.174, "share_of_its_oxygens_on_Si": 0.15, "share_of_its_oxygens_on_Hf": 0.74}, "V": {"effective_coordination_number": 3.6, "oxygen_bond_angstrom": 1.724, "share_of_its_oxygens_on_Si": 0.38, "share_of_its_oxygens_on_Hf": 0.38}}, "Si_O_Si_bridges": 43, "oxygens_on_one_Si": 10, "O_O_bonds": 0}, "structure_from_the_learned_potentials": {"cell_angstrom": [10.5, 10.5, 30.0], "elements": "O O O Si O O O Si Si Si O O O O Si O O O O O O O O O O Si Si O O O Si Si O Si O O Si O O O Si Si Si O Si O O Si O O O O O O O O Si O Si O O Si Si O Si O Si Si O Si O O O Hf O O Hf O O Hf O O O Hf O O Hf Hf Hf O O Hf Hf O O O Hf Hf O O O O O O O Hf O Hf Hf Hf O O O O O O O Hf O O Hf O O Hf O Hf O O O Hf Hf O Hf O O O O O O O O Hf Hf O O O O Pa O Pa Pa O O V O O O O Pa O O O O O Pa O O O O Pa V O", "tags": "1001110110101101100000101001101011100010000010100111001000101100001101112212211111121222211122112122221221111212122211112211211111112121122221211111111111111111111111111111", "positions_angstrom": [[5.555, 7.4, 13.632], [8.244, 7.063, 5.142], [1.873, 1.411, 6.961], [3.44, 5.376, 11.058], [7.647, 2.448, 14.071], [2.484, 6.17, 10.044], [1.326, 9.439, 7.23], [6.455, 6.307, 10.555], [9.642, 2.618, 9.56], [7.905, 9.722, 8.438], [8.18, 2.094, 10.053], [9.821, 8.393, 6.42], [2.244, 7.869, 14.094], [7.476, 9.829, 19.361], [4.308, 3.884, 6.351], [2.923, 0.189, 12.139], [5.793, 3.097, 9.905], [9.495, 9.501, 8.767], [7.973, 9.884, 5.227], [5.726, 4.216, 5.627], [7.394, 2.097, 5.494], [3.8, 10.243, 7.456], [9.099, 0.736, 12.635], [7.485, 3.846, 7.544], [7.323, 6.566, 11.89], [7.238, 3.66, 5.931], [0.405, 1.994, 6.711], [9.715, 3.343, 12.729], [7.284, 3.827, 11.916], [1.698, 5.361, 7.697], [1.809, 7.16, 12.697], [2.68, 9.256, 8.078], [3.367, 3.847, 10.517], [2.974, 9.554, 11.013], [0.134, 2.041, 10.725], [7.784, 0.582, 7.557], [1.443, 4.853, 6.167], [3.001, 4.612, 5.656], [6.376, 1.377, 11.905], [8.394, 4.509, 5.152], [8.338, 4.94, 8.402], [3.43, 1.327, 7.351], [1.965, 6.646, 8.636], [0.536, 7.417, 8.694], [6.088, 9.149, 10.628], [4.382, 4.26, 7.954], [9.461, 4.227, 9.363], [0.031, 8.687, 7.823], [7.431, 8.528, 7.399], [2.295, 9.794, 9.566], [6.158, 7.731, 9.884], [5.015, 5.703, 10.961], [0.649, 3.451, 6.074], [0.347, 5.81, 5.364], [6.977, 10.086, 9.682], [4.195, 2.248, 6.264], [9.213, 5.822, 5.679], [9.158, 5.789, 7.306], [6.904, 2.582, 10.915], [9.852, 1.128, 5.83], [4.544, 9.472, 10.697], [10.266, 1.875, 12.317], [8.248, 0.815, 6.003], [3.086, 7.684, 8.018], [8.273, 8.459, 5.984], [10.147, 2.132, 8.106], [8.245, 3.752, 13.24], [4.325, 3.32, 9.308], [3.798, 1.894, 8.823], [7.001, 7.752, 12.978], [0.724, 5.594, 15.32], [7.279, 5.585, 9.397], [9.193, 1.037, 22.582], [5.27, 9.873, 23.283], [0.96, 0.875, 18.773], [3.996, 2.731, 24.48], [5.469, 6.194, 22.97], [3.695, 5.096, 15.752], [9.582, 7.819, 22.06], [9.046, 3.673, 20.185], [5.389, 7.809, 16.56], [2.916, 9.764, 20.835], [10.327, 9.634, 20.585], [2.889, 7.756, 24.227], [1.001, 1.571, 13.285], [1.101, 4.407, 22.787], [5.363, 2.661, 22.94], [7.823, 0.994, 24.118], [0.432, 6.403, 22.77], [8.224, 7.91, 13.958], [9.81, 3.527, 16.355], [0.448, 2.081, 17.118], [2.649, 4.41, 24.09], [3.45, 9.711, 24.675], [8.852, 3.776, 22.261], [7.186, 7.003, 21.89], [0.031, 2.605, 23.047], [2.871, 0.775, 19.637], [6.068, 8.142, 23.772], [6.918, 5.981, 24.467], [3.855, 4.314, 22.444], [6.383, 4.379, 22.563], [5.054, 6.323, 20.694], [8.783, 9.515, 24.08], [1.195, 8.352, 23.317], [8.046, 4.37, 16.702], [0.255, 6.785, 12.79], [9.653, 6.616, 14.443], [1.426, 4.305, 20.448], [8.044, 7.616, 23.642], [5.694, 2.638, 20.841], [9.192, 2.664, 24.6], [8.326, 7.339, 19.061], [1.518, 2.74, 24.652], [1.619, 6.165, 24.531], [1.173, 0.748, 23.112], [5.964, 9.408, 21.358], [6.639, 7.917, 20.137], [0.34, 3.71, 18.792], [1.733, 6.589, 21.123], [10.28, 9.844, 22.518], [3.923, 7.784, 22.568], [2.881, 2.778, 20.236], [9.368, 0.274, 19.134], [6.207, 0.051, 24.858], [10.412, 7.465, 19.822], [4.907, 8.298, 19.117], [2.758, 5.193, 19.101], [0.262, 2.697, 21.011], [3.327, 7.893, 20.432], [4.498, 3.227, 16.12], [4.84, 3.55, 18.138], [7.955, 4.307, 23.965], [2.595, 7.299, 16.777], [6.486, 0.932, 22.553], [3.077, 10.147, 17.887], [9.977, 8.959, 18.232], [6.717, 2.746, 24.448], [9.348, 6.04, 23.978], [3.873, 0.934, 22.604], [4.074, 6.022, 24.489], [6.456, 0.721, 20.443], [2.748, 1.13, 24.251], [8.337, 6.338, 16.431], [8.389, 5.008, 14.214], [2.292, 3.06, 16.805], [3.77, 9.551, 15.397], [1.59, 5.175, 17.064], [6.321, 3.911, 15.925], [1.445, 9.052, 17.061], [4.064, 7.17, 15.108], [10.102, 5.476, 20.688], [10.154, 8.095, 15.932], [7.421, 0.896, 13.284], [6.804, 9.125, 12.085], [7.658, 8.945, 16.849], [2.826, 5.836, 12.5], [9.246, 1.08, 17.389], [2.668, 0.624, 14.173], [3.811, 2.242, 14.455], [0.176, 6.42, 18.089], [8.241, 1.745, 20.05], [2.213, 8.247, 11.571], [1.756, 8.17, 19.136], [5.237, 9.842, 17.181], [5.197, 1.203, 16.586], [7.86, 4.277, 18.686], [1.215, 0.475, 15.93], [4.894, 0.686, 19.247], [4.632, 4.226, 19.95], [8.782, 7.862, 17.218], [6.765, 10.463, 14.405]]}, "structure_after_r2SCAN": {"cell_angstrom": [10.5, 10.5, 30.0], "elements": "O O O Si O O O Si Si Si O O O O Si O O O O O O O O O O Si Si O O O Si Si O Si O O Si O O O Si Si Si O Si O O Si O O O O O O O O Si O Si O O Si Si O Si O Si Si O Si O O O Hf O O Hf O O Hf O O O Hf O O Hf Hf Hf O O Hf Hf O O O Hf Hf O O O O O O O Hf O Hf Hf Hf O O O O O O O Hf O O Hf O O Hf O Hf O O O Hf Hf O Hf O O O O O O O O Hf Hf O O O O Pa O Pa Pa O O V O O O O Pa O O O O O Pa O O O O Pa V O", "tags": "1001110110101101100000101001101011100010000010100111001000101100001101112212211111121222211122112122221221111212122211112211211111112121122221211111111111111111111111111111", "positions_angstrom": [[5.894, 7.316, 13.947], [8.244, 7.063, 5.142], [1.873, 1.411, 6.961], [3.48, 5.31, 11.003], [8.058, 2.843, 14.165], [2.463, 6.063, 10.016], [1.326, 9.439, 7.23], [6.396, 6.433, 10.463], [9.734, 2.679, 9.558], [7.905, 9.722, 8.438], [8.314, 2.124, 10.122], [9.821, 8.393, 6.42], [2.737, 7.919, 13.998], [7.374, 10.459, 19.132], [4.308, 3.884, 6.351], [2.592, 0.042, 12.252], [5.871, 3.042, 9.956], [9.495, 9.501, 8.767], [7.973, 9.884, 5.227], [5.726, 4.216, 5.627], [7.394, 2.097, 5.494], [3.8, 10.243, 7.456], [9.561, 1.1, 12.764], [7.485, 3.846, 7.544], [7.306, 6.724, 11.77], [7.238, 3.66, 5.931], [0.405, 1.994, 6.711], [9.976, 3.742, 12.588], [7.472, 3.999, 11.887], [1.698, 5.361, 7.697], [2.189, 7.2, 12.649], [2.68, 9.256, 8.078], [3.431, 3.765, 10.526], [3.055, 9.633, 10.999], [0.352, 2.26, 10.675], [7.784, 0.582, 7.557], [1.443, 4.853, 6.167], [3.001, 4.612, 5.656], [6.708, 1.536, 12.093], [8.394, 4.509, 5.152], [8.338, 4.94, 8.402], [3.43, 1.327, 7.351], [1.965, 6.646, 8.636], [0.536, 7.417, 8.694], [5.991, 9.279, 10.662], [4.382, 4.26, 7.954], [9.458, 4.273, 9.374], [0.031, 8.687, 7.823], [7.431, 8.528, 7.399], [2.292, 9.769, 9.583], [5.814, 7.846, 9.943], [5.056, 5.627, 10.851], [0.649, 3.451, 6.074], [0.347, 5.81, 5.364], [7.074, 10.031, 9.755], [4.195, 2.248, 6.264], [9.213, 5.822, 5.679], [9.158, 5.789, 7.306], [7.059, 2.69, 10.971], [9.852, 1.128, 5.83], [4.587, 10.038, 10.691], [10.632, 2.283, 12.296], [8.248, 0.815, 6.003], [3.086, 7.684, 8.018], [8.273, 8.459, 5.984], [10.147, 2.132, 8.106], [8.509, 4.095, 13.16], [4.404, 3.291, 9.307], [3.798, 1.894, 8.823], [7.078, 7.834, 12.952], [0.955, 6.098, 15.347], [7.295, 5.763, 9.312], [9.32, 1.598, 22.63], [5.396, 10.434, 23.33], [0.993, 1.363, 18.695], [4.123, 3.292, 24.528], [5.596, 6.755, 23.018], [3.827, 5.484, 15.966], [9.722, 8.385, 22.104], [9.255, 4.212, 20.229], [5.482, 8.282, 16.841], [2.906, 10.323, 20.893], [10.2, 10.224, 20.592], [3.016, 8.317, 24.274], [1.433, 2.184, 13.249], [1.228, 4.968, 22.835], [5.49, 3.222, 22.988], [7.95, 1.555, 24.166], [0.558, 6.964, 22.818], [8.475, 8.184, 13.664], [10.246, 4.084, 16.426], [0.656, 2.335, 16.915], [2.776, 4.971, 24.137], [3.577, 10.272, 24.723], [8.988, 4.337, 22.298], [7.327, 7.55, 21.938], [0.158, 3.166, 23.095], [2.923, 1.314, 19.664], [6.195, 8.703, 23.82], [7.044, 6.542, 24.515], [3.982, 4.875, 22.492], [6.51, 4.94, 22.611], [5.201, 6.888, 20.752], [8.91, 10.076, 24.128], [1.322, 8.912, 23.365], [8.309, 4.671, 16.683], [0.588, 7.137, 12.761], [9.903, 7.007, 14.343], [1.614, 4.925, 20.581], [8.171, 8.176, 23.689], [5.812, 3.192, 20.887], [9.319, 3.225, 24.647], [8.383, 7.892, 19.128], [1.645, 3.301, 24.7], [1.746, 6.726, 24.579], [1.3, 1.309, 23.159], [6.218, 9.975, 21.411], [6.697, 8.419, 20.215], [0.509, 4.487, 18.943], [2.007, 7.008, 21.307], [10.407, 10.405, 22.566], [4.05, 8.345, 22.616], [3.023, 3.335, 20.295], [9.338, 0.806, 19.014], [6.334, 0.612, 24.906], [10.316, 8.037, 19.878], [4.932, 8.888, 19.272], [2.945, 5.735, 19.184], [0.423, 3.262, 21.056], [3.369, 8.425, 20.55], [4.689, 3.639, 16.22], [4.991, 4.005, 18.207], [8.082, 4.868, 24.013], [2.66, 7.712, 16.849], [6.613, 1.493, 22.601], [3.154, 10.604, 17.957], [10.022, 9.511, 18.156], [6.844, 3.307, 24.496], [9.474, 6.601, 24.025], [4.0, 1.495, 22.652], [4.201, 6.583, 24.537], [6.565, 1.307, 20.482], [2.875, 1.691, 24.298], [8.498, 6.656, 16.428], [8.667, 5.372, 14.112], [2.402, 3.424, 16.95], [3.923, 9.92, 15.438], [1.59, 5.534, 17.144], [6.521, 4.258, 15.973], [1.51, 9.375, 17.223], [4.314, 7.518, 15.337], [10.24, 6.105, 20.792], [10.265, 8.516, 15.857], [7.894, 1.26, 13.408], [6.517, 9.168, 12.181], [7.795, 9.257, 16.774], [2.923, 5.733, 12.469], [9.269, 1.775, 17.329], [2.886, 0.927, 14.15], [3.986, 2.538, 14.6], [0.239, 7.081, 18.051], [8.38, 2.268, 20.083], [2.832, 8.11, 11.467], [1.739, 8.683, 19.298], [5.369, 10.327, 17.419], [5.401, 1.644, 16.717], [8.113, 4.699, 18.635], [1.332, 0.753, 15.809], [4.927, 1.211, 19.362], [4.749, 4.772, 19.986], [8.956, 8.216, 17.13], [7.371, 10.742, 14.497]]}, "run_times": ["melt and quench of 2 cells with the learned potential PET-MAD, 64 runs (172 atoms): 1,989 to 6,439 s each on 4 vCPUs (AMD EPYC, Intel Xeon).", "r²SCAN relaxation, 128 runs (172 atoms): 423 to 2,079 s each on 16 vCPUs (AMD EPYC, Intel Xeon).", "HSE06 single point, 4 runs (172 atoms): 623 to 1,666 s each on 16 vCPUs (AMD EPYC, Intel Xeon)."]}